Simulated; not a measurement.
{"series": "Selective deposition: Co(CO)₃(NO) [tricarbonyl(nitrosyl)cobalt] on a layer of each inhibitor on bare Ru(0001)", "what_changes": "the inhibitor", "about": "These values are gathered from the members' own records, and the series may have further members that aren't given here. A pair of members is compared in the methods that have both. The methods disagree on it if two put it in opposite orders, each by more than any stated margin, and it's otherwise too close to tell if one is within that margin. Signs are counted likewise. A percentage is null where the mean size is within the margin. Agreement between methods doesn't show that they're right.", "quantities": [{"quantity": "the whole precursor's adsorption energy on the full layer, in eV", "methods_and_checks": ["Plane-wave PAW DFT on slabs in the DFT code. Learned potentials proposed the structures, r²SCAN+rVV10 converged them, and any other method is a single point on those. Energies have no zero-point terms. Each member has the fastest of its searched reactions, by transition-state theory at 250 °C and 10 Pa, so the sort can change along the series. A product can fall back until its by-product leaves, or until a further step uses it up, which is assumed to take a second. An H atom that splits off an arriving molecule on a metal is assumed not to return. The layer is one packing in a small periodic cell, on an ideal slab, and a missing molecule repeats in every cell. A real layer has a range of gaps, and boundaries and dirt, and can spread aside to make room. A co-reactant can also change it, as by hydrolysing a silane's remaining ligands. So these numbers don't say whether a real film grows. No barrier in a layer has been checked against a measurement. Forty cases on layers were searched again, from another seed and with twice the effort. In r²SCAN+rVV10, 76 bound states moved by 0.06 eV on average (5% of the binding), and three were lower by 0.2 to 0.9 eV. 126 reactions' tops moved by 0.15 eV (13% of their mean distance from the gas's level): 12 were lower by 0.2 to 1.3 eV, and 14 higher by 0.2 to 1.0. So the fastest rate at 250 °C moved over a hundredfold on 17 of 75 faces. Both searches share their potentials and their rules for sites, and can miss the same path. These are calculated steps on ideal slabs, and no forecast of whether or where a film grows, even where the methods agree. A rule that we built on such steps called 22 of 50 published cases of selective deposition rightly (44%), where always saying “no selectivity” gets 25."], "members": [{"member": "SiMe₃(NMe₂) [(dimethylamino)trimethylsilane]", "note": "It binds more strongly beyond a barrier to its entry.", "r²SCAN+rVV10": -0.41, "rev-vdW-DF2": -0.33, "optB88-vdW": -0.49}, {"member": "aniline", "r²SCAN+rVV10": -4.29, "optB88-vdW": -3.76}]}, {"quantity": "the energy of the fastest reaction's top on the full layer, from the reactants, in eV", "methods_and_checks": ["Plane-wave PAW DFT on slabs in the DFT code. Learned potentials proposed the structures, r²SCAN+rVV10 converged them, and any other method is a single point on those. Energies have no zero-point terms. Each member has the fastest of its searched reactions, by transition-state theory at 250 °C and 10 Pa, so the sort can change along the series. A product can fall back until its by-product leaves, or until a further step uses it up, which is assumed to take a second. An H atom that splits off an arriving molecule on a metal is assumed not to return. The layer is one packing in a small periodic cell, on an ideal slab, and a missing molecule repeats in every cell. A real layer has a range of gaps, and boundaries and dirt, and can spread aside to make room. A co-reactant can also change it, as by hydrolysing a silane's remaining ligands. So these numbers don't say whether a real film grows. No barrier in a layer has been checked against a measurement. Forty cases on layers were searched again, from another seed and with twice the effort. In r²SCAN+rVV10, 76 bound states moved by 0.06 eV on average (5% of the binding), and three were lower by 0.2 to 0.9 eV. 126 reactions' tops moved by 0.15 eV (13% of their mean distance from the gas's level): 12 were lower by 0.2 to 1.3 eV, and 14 higher by 0.2 to 1.0. So the fastest rate at 250 °C moved over a hundredfold on 17 of 75 faces. Both searches share their potentials and their rules for sites, and can miss the same path. These are calculated steps on ideal slabs, and no forecast of whether or where a film grows, even where the methods agree. A rule that we built on such steps called 22 of 50 published cases of selective deposition rightly (44%), where always saying “no selectivity” gets 25."], "members": [{"member": "SiMe₃(NMe₂) [(dimethylamino)trimethylsilane]", "note": "Co(CO)₃(NO) → Co(CO)₂(NO)* + CO*. Its top is a constrained structure, and no saddle. Somewhere on its path inhibitors have moved across the face, with no barrier calculated for that.", "r²SCAN+rVV10": 0.12, "rev-vdW-DF2": 0.33, "optB88-vdW": -0.02}, {"member": "aniline", "note": "Co(CO)₃(NO) → Co(CO)₂(NO)* + CO*.", "r²SCAN+rVV10": -4.09, "rev-vdW-DF2": -3.63, "optB88-vdW": -3.54}], "agreement": {"margin": 0.1, "all methods": {"on_each_member's_sign": {"agree": 1, "disagree": 0, "too_close_to_tell": 1}, "on_each_pair's_order": {"agree": 1, "disagree": 0}}, "rev-vdW-DF2 against r²SCAN+rVV10": {"on_each_member's_sign": {"agree": 2, "disagree": 0}, "on_each_pair's_order": {"agree": 1, "disagree": 0}, "mean_difference": 0.335, "mean_absolute_difference_as_percent_of_the_mean_size": 15.9, "mean_absolute_difference_in_changes_between_members_as_percent_of_their_mean_size": 5.9}, "optB88-vdW against r²SCAN+rVV10": {"on_each_member's_sign": {"agree": 1, "disagree": 0, "too_close_to_tell": 1}, "on_each_pair's_order": {"agree": 1, "disagree": 0}, "mean_difference": 0.205, "mean_absolute_difference_as_percent_of_the_mean_size": 16.4, "mean_absolute_difference_in_changes_between_members_as_percent_of_their_mean_size": 16.4}}}, {"quantity": "the whole precursor's adsorption energy on the layer with one molecule missing, in eV", "methods_and_checks": ["Plane-wave PAW DFT on slabs in the DFT code. Learned potentials proposed the structures, r²SCAN+rVV10 converged them, and any other method is a single point on those. Energies have no zero-point terms. Each member has the fastest of its searched reactions, by transition-state theory at 250 °C and 10 Pa, so the sort can change along the series. A product can fall back until its by-product leaves, or until a further step uses it up, which is assumed to take a second. An H atom that splits off an arriving molecule on a metal is assumed not to return. The layer is one packing in a small periodic cell, on an ideal slab, and a missing molecule repeats in every cell. A real layer has a range of gaps, and boundaries and dirt, and can spread aside to make room. A co-reactant can also change it, as by hydrolysing a silane's remaining ligands. So these numbers don't say whether a real film grows. No barrier in a layer has been checked against a measurement. Forty cases on layers were searched again, from another seed and with twice the effort. In r²SCAN+rVV10, 76 bound states moved by 0.06 eV on average (5% of the binding), and three were lower by 0.2 to 0.9 eV. 126 reactions' tops moved by 0.15 eV (13% of their mean distance from the gas's level): 12 were lower by 0.2 to 1.3 eV, and 14 higher by 0.2 to 1.0. So the fastest rate at 250 °C moved over a hundredfold on 17 of 75 faces. Both searches share their potentials and their rules for sites, and can miss the same path. These are calculated steps on ideal slabs, and no forecast of whether or where a film grows, even where the methods agree. A rule that we built on such steps called 22 of 50 published cases of selective deposition rightly (44%), where always saying “no selectivity” gets 25."], "members": [{"member": "SiMe₃(NMe₂) [(dimethylamino)trimethylsilane]", "rev-vdW-DF2": -3.27, "optB88-vdW": -3.39}, {"member": "aniline", "r²SCAN+rVV10": -4.34, "rev-vdW-DF2": -3.82, "optB88-vdW": -3.78}]}]}